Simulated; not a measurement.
{"formula": "BiAl2S4", "space_group": "P4/nnc", "property": "band gap under pressure", "method": {"name": "r²SCAN, from cells of slightly less and more volume with the shape and atoms relaxed, at 0 K", "program": "dft", "known_error": "In our tests of r²SCAN on nine mostly stiff crystals without moments, the gap's dE/d ln V was on average 1.0 eV from the measured one and its dE/dP 7 meV per GPa, though a soft crystal's error per GPa can be many times that."}, "notes": ["The slopes leave out spin–orbit coupling, which can change them.", "The remaining notes are on the crystal's structure and ground state.", "Without spin–orbit coupling, the gap in r²SCAN of a compound of Pb, Bi or Po can be far wider than the real one, as it is in PbTe and Bi₂Te₃.", "With spin–orbit coupling a gap in r²SCAN is usually too narrow, so it needn't be nearer the real one than the gap without."], "caution": "Some of these results are doubtful; see the notes after them.", "values": {"gap_slope_with_pressure_meV_per_GPa": -1.9, "gap_slope_with_log_volume_eV": 0.04, "least_direct_gap_slope_with_log_volume_eV": -0.14, "hydrostatic_bulk_modulus_GPa": 23.6}, "structure": {"origin_choice": 2, "cell": {"a": 7.621, "c": 11.944}, "sites": [["Bi", "4e", 0.25, 0.25, 0.1188], ["Al", "4c", 0.25, 0.75, 0.75], ["Al", "4d", 0.25, 0.75, 0], ["S", "16k", 0.0895, 0.5944, 0.6251]], "relaxed_in": "r²SCAN", "starting_structure": "a calculated one from the Materials Project"}, "ground_state": {"method": "r²SCAN", "program": "dft", "energy_above_hull_meV_per_atom": 0, "band_gap_eV": 2.97, "band_gap_with_spin_orbit_eV": 2.01, "magnetic_order": "none"}, "notes_on_the_results": {"notes": ["With 2% less and more volume (steps of 0.02 in ln V), and the shape and atoms relaxed, the pressure changes by +0.50 and −0.45 GPa, which is a bulk modulus of 23.6 GPa. Each 1% of volume changes a by 0.42% and c by 0.16%.", "The r²SCAN gap changes by −1 meV when squeezed and by 0 meV when stretched, so dE/d ln V is 0.04 eV and dE/dP is −1.9 meV per GPa.", "The least direct gap changes by +1 meV when squeezed and by −4 meV when stretched, so its dE/d ln V is −0.14 eV and its dE/dP is 6.1 meV per GPa. The two sides differ, so that slope is rough.", "A slope of under 1 eV in the volume is within the method's error, so even its sign is unsure."]}, "run_times": {"this_property": ["r²SCAN relaxation in a fixed cell, 5 runs (28 atoms, 64 k-points): from 12 s (1 step) to 22 s (4 steps) on 16 vCPUs (AMD EPYC), summing to 92 s.", "r²SCAN single point with band energies, 3 runs (28 atoms, 18 k-points, bands at 24 k-points): 10 to 12 s each on 16 vCPUs (AMD EPYC), summing to 33 s.", "Together these used 33 vCPU-minutes."]}}